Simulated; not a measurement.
{"formula": "Ga10Si2O19", "space_group": "Cmc2_1", "property": "refractive index and optical absorption", "method": {"name": "r²SCAN by independent particles, moved to HSE06's gap, without excitons, local fields, phonons or spin–orbit coupling", "program": "dft", "known_error": "In our tests on 54 crystals with direct gaps over 1.2 eV, it missed the refractive index measured below the gap by 3% on average, while Abbe numbers were about a quarter too high, and absorption near the edge was often only half the measured."}, "notes": ["The remaining notes are on the crystal's structure and ground state.", "The gap in r²SCAN is typically 20 to 30% too narrow, by our tests."], "structure": {"cell": {"a": 6.118, "b": 30.691, "c": 7.795}, "sites": [["Ga", "4a", 0, 0.0251, 0], ["Ga", "4a", 0, 0.1015, 0.3382], ["Ga", "4a", 0, 0.2832, 1.0123], ["Ga", "4a", 0, 0.3597, 0.3917], ["Ga", "4a", 0, 0.3958, 0.8409], ["Ga", "4a", 0, 0.4666, 0.5241], ["Ga", "8b", 0.2421, 0.4412, 0.1708], ["Ga", "8b", 0.2444, 0.1916, 0.1933], ["Si", "4a", 0, 0.1216, 0.956], ["Si", "4a", 0, 0.259, 0.3736], ["O", "4a", 0, 0.0253, 0.6146], ["O", "4a", 0, 0.0826, 0.1065], ["O", "4a", 0, 0.1004, 0.7677], ["O", "4a", 0, 0.1592, 0.289], ["O", "4a", 0, 0.2307, 0.1403], ["O", "4a", 0, 0.2842, 0.5687], ["O", "4a", 0, 0.3047, 0.2489], ["O", "4a", 0, 0.3333, 0.8348], ["O", "4a", 0, 0.4016, 0.2323], ["O", "4a", 0, 0.4109, 0.6154], ["O", "4a", 0, 0.4785, 0.1095], ["O", "8b", 0.2193, 0.1525, 0.9863], ["O", "8b", 0.238, 0.2321, 0.3922], ["O", "8b", 0.2449, 0.4683, 0.3911], ["O", "8b", 0.2492, 0.0864, 0.4452]], "relaxed_in": "r²SCAN", "starting_structure": "a calculated one from the Materials Project"}, "values": {"refractive_index_at_long_wavelengths": 1.74, "electronic_permittivity": 3.04, "refractive_index_at_589_nm": 1.77, "refractive_index_at_589_nm_by_polarisation": {"along a": 1.77, "along b": 1.76, "along c": 1.77}, "birefringence_at_long_wavelengths": 0.009, "birefringence_at_589_nm": 0.008, "abbe_number": 48, "onset_of_direct_absorption_at_1_per_μm_eV": 4.68, "onset_above_band_gap_eV": 0.53, "onset_of_direct_absorption_at_10_per_μm_eV": 5.94, "direct_absorption_at_589_nm_per_μm": 0, "efficiency_of_an_ideal_solar_cell_0.5_μm_thick_by_direct_absorption_percent": 0.0}, "ground_state": {"method": "r²SCAN", "program": "dft", "energy_above_hull_meV_per_atom": 84, "magnetic_order": "none"}, "notes_on_the_results": {"notes": ["Every transition is moved up by 1.19 eV, which makes the least direct gap 4.19 eV, as in HSE06. The band gap in HSE06 is 4.15 eV, and without phonons nothing is absorbed between the two.", "The transition across r²SCAN's least direct gap, at Γ, is weak: its Kane energy 2|p|²/m is 0.04 eV, as a mean over polarisations (0.00 along a, 0.11 along b and 0.00 along c). The first transition at that point whose mean Kane energy is 1 eV or more lies 0.97 eV higher.", "Direct absorption that is under 1 per μm, but can still matter in a thick piece, begins at the least direct gap of 4.19 eV.", "Some polarisation reaches 1 per μm at 4.39 eV, and at 5.00 eV all of them do, a spread of 0.61 eV. By axis, it is first reached at 4.61 eV along a, 5.00 eV along b and 4.39 eV along c.", "The onsets share the error of HSE06's gap. In our tests on crystals other than halides to which it gave 4 to 6 eV, HSE06 missed 14 measured band gaps by 0.4 eV on average, nearly always too narrow, and 28 edges of absorption by as much, either way."]}, "run_times": {"this_property": ["HSE06 single point with band energies (62 atoms, 15 k-points, bands at 5 k-points): 69 s on 32 vCPUs (AMD EPYC).", "r²SCAN single point with independent-particle optics (62 atoms, 36 k-points, 418 bands, k·p interpolation between the k-points): 2.0 min on 16 vCPUs (AMD EPYC).", "r²SCAN single point with independent-particle optics (62 atoms, 36 k-points, 1 k-point for the optics, 91 empty bands): 82 s on 16 vCPUs (AMD EPYC).", "Together these used 91 vCPU-minutes."]}}